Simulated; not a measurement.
{"formula": "CsLaZnTe3", "space_group": "Cmcm", "property": "Seebeck coefficient against doping and temperature", "of": {"carriers": "electrons"}, "method": {"name": "Boltzmann equation at a constant relaxation time, on HSE06's bands with spin–orbit coupling, as our own script fitted them to its levels and r²SCAN's", "program": "The DFT code and BoltzTraP2 26.3.1", "known_error": "In our only tests with gaps over 1 eV in r²SCAN, on three oxides and TiCoSb, whose gaps reach 2.2 eV, it fell short of all 14 measured coefficients, typically by a third. Our checks add no k-points between the lines that a note describes, so a value can occasionally be off by several times what they show, above all where many bands cross near an edge, as in a supercell."}, "notes": ["Each mass is that of one parabolic band with as many electrons and the same conductivity or Seebeck coefficient.", "While one sign of carrier conducts, the coefficient depends on how the relaxation time changes with energy, and not on its length. The second set of values has scattering in proportion to the density of states, which in doped crystals missed measurements by more, nearly always falling short, and sometimes had the wrong sign.", "The highest power factor is sought among the dopings of 10¹⁷ to 10²¹ per cm³ that give the coefficient the carriers' own sign, and leave the Fermi level within 0.5 eV of the gap.", "Doping only moves the Fermi level in the static crystal's bands, which is crude at 10²¹ per cm³. Phonon drag and polarons are left out, and whether the crystal can be so doped or so heated isn't calculated.", "The remaining notes are on the crystal's structure and ground state.", "The gap in r²SCAN+rVV10 is typically 20 to 30% too narrow, by our tests.", "With spin–orbit coupling a gap in r²SCAN+rVV10 is usually too narrow, so it needn't be nearer the real one than the gap without."], "caution": "Some of these results are doubtful; see the notes after them.", "structure": {"cell": {"a": 4.548, "b": 16.606, "c": 12.138}, "sites": [["Cs", "4c", 0, 0.2582, 0.25], ["La", "4a", 0, 0, 0], ["Zn", "4c", 0, 0.5414, 0.25], ["Te", "4c", 0, 0.9426, 0.25], ["Te", "8f", 0, 0.3723, 0.5671]], "relaxed_in": "r²SCAN+rVV10", "starting_structure": "a measured one from the Crystallography Open Database"}, "values": {"net_doping_per_cm3": [1e+18, 1e+19, 1e+20, 1e+21], "seebeck_coefficient_microvolt_per_K": {"300 K": [-495, -300, -127, -30], "600 K": [-580, -382, -191, -57], "900 K": [-628, -430, -236, -87]}, "seebeck_coefficient_with_scattering_by_density_of_states_microvolt_per_K": {"300 K": [-430, -240, -100, 8], "600 K": [-538, -342, -162, -4], "900 K": [-588, -390, -198, -20]}, "seebeck_coefficient_by_axis_microvolt_per_K": {"a": {"300 K": [-500, -305, -131, -29], "600 K": [-585, -387, -195, -56], "900 K": [-632, -434, -239, -82]}, "b": {"300 K": [-434, -238, -58, null], "600 K": [-505, -308, -117, null], "900 K": [-558, -360, -171, null]}, "c": {"300 K": [-502, -306, -126, -32], "600 K": [-578, -381, -187, -60], "900 K": [-627, -429, -235, -100]}}, "conductivity_over_relaxation_time_1e18_per_ohm_m_s": {"300 K": [0.049, 0.49, 4.6, 37], "600 K": [0.045, 0.45, 4.3, 35], "900 K": [0.042, 0.42, 4.1, 33]}, "conductivity_over_relaxation_time_by_axis_1e18_per_ohm_m_s": {"a": {"300 K": [0.11, 1.1, 10, 89], "600 K": [0.1, 1.0, 9.9, 84], "900 K": [0.096, 0.96, 9.4, 77]}, "b": {"300 K": [0.012, 0.11, 0.62, null], "600 K": [0.0062, 0.06, 0.43, null], "900 K": [0.0041, 0.04, 0.32, null]}, "c": {"300 K": [0.03, 0.3, 2.9, 21], "600 K": [0.028, 0.28, 2.7, 20], "900 K": [0.025, 0.25, 2.5, 19]}}, "undoped_seebeck_coefficient_microvolt_per_K": {"900 K": -307}, "undoped_seebeck_coefficient_with_scattering_by_density_of_states_microvolt_per_K": {"900 K": -358}, "undoped_seebeck_coefficient_by_axis_microvolt_per_K": {"a": {"900 K": -338}, "b": {"900 K": 516}, "c": {"900 K": -458}}, "undoped_conductivity_over_relaxation_time_1e18_per_ohm_m_s": {"900 K": 1.9e-05}, "undoped_conductivity_over_relaxation_time_by_axis_1e18_per_ohm_m_s": {"a": {"900 K": 4.4e-05}, "b": {"900 K": 3.6e-06}, "c": {"900 K": 1.1e-05}}, "undoped_carriers_of_each_sign_per_cm3": {"900 K": 290000000000000.0}, "fermi_level_above_the_conduction_band_bottom_eV": {"300 K": [-0.08, -0.02, 0.07, 0.36], "600 K": [-0.22, -0.1, 0.04, 0.34], "900 K": [-0.38, -0.2, -0.01, 0.31]}, "conductivity_mass_in_electron_masses": {"300 K": [0.57, 0.58, 0.62, 0.76], "600 K": [0.63, 0.63, 0.65, 0.8], "900 K": [0.67, 0.68, 0.69, 0.86]}, "seebeck_mass_in_electron_masses": {"300 K": [1.0, 1.0, 1.0, 0.99], "600 K": [0.98, 0.98, 0.95, 0.97], "900 K": [0.95, 0.95, 0.94, 1.0]}, "highest_power_factor_over_relaxation_time_1e10_W_per_m_K2_s": {"300 K": 7.4, "600 K": 16, "900 K": 27}, "doping_at_that_power_factor_per_cm3": {"300 K": 8e+19, "600 K": 1e+20, "900 K": 3e+20}, "seebeck_coefficient_at_that_power_factor_microvolt_per_K": {"300 K": -142, "600 K": -161, "900 K": -151}, "gap_of_these_bands_eV": 2.04}, "ground_state": {"method": "r²SCAN+rVV10", "program": "dft", "energy_above_hull_meV_per_atom": 0, "magnetic_order": "none"}, "notes_on_the_results": {"notes": ["The bands are r²SCAN's, corrected by a fit to HSE06's own levels at 48 k-points. Near the edges the fit misses a point that is left out of it by about 14 meV, on average.", "The bands have a gap of 2.04 eV, against a gap of 1.77 eV in r²SCAN with spin–orbit coupling. HSE06 places f bands only roughly, so these results would be unreliable if the narrow f bands of La lay near a band edge, which this calculation doesn't tell.", "The sums count the calculated bands' states within 1.2 eV of the band edges, with BoltzTraP2's limit on the Fermi function's argument (fd._FD_XMAX) set to 60. For the second set, our script finds the mean squared velocity at each energy in bins of 0.005 meV, on up to eight randomly shifted k-meshes.", "BoltzTraP2 interpolated the bands from 549 k-points that symmetry leaves distinct, and misses further points near the edges by about 2 meV. The crystal's lattice planes lie up to 12.1 Å apart, so each k-point near a band edge was put on a line of 16 across the zone, at right angles to those planes. As a check, the sums were repeated with lines of half as many, and with a Fourier series that is smoother from one line to the next, each time with other random shifts. That changes the given tables of Seebeck coefficients and conductivities by 3% or less, with a coefficient's size taken as at least 86 μV/K and at most 500. The values along an axis are null wherever it conducts under 2% as well as the best, since the fit's errors of a few meV can exceed the bands' own dispersion along it.", "The undoped values hang on the gap, and the coefficient above all on the assumption that electrons and holes have the same relaxation time. At 900 K they hold only for a perfect crystal, since a real one's defects can outnumber so few carriers. At 300 and 600 K so few carriers cross the gap that they aren't given.", "The values without an axis are for grains of all orientations side by side. It can conduct under 5% as well along b as it does at best, so the coefficient there is of little use."]}, "run_times": {"this_property": ["r²SCAN single point, 2 runs (12 atoms): 24 s (24 k-points) and 29 s (96 k-points) on 4 vCPUs.", "r²SCAN single point with band energies (12 atoms, 24 k-points, bands at 48 k-points): 12 s on 16 vCPUs (AMD EPYC).", "r²SCAN single point with band energies (12 atoms, 24 k-points, bands at 4 k-points): 14 s on 4 vCPUs (AMD EPYC).", "r²SCAN+SOC single point with band energies, 12 runs (12 atoms, 24 k-points): from 11 s (bands at 4 k-points) to 69 s (bands at 73 k-points) on 16 vCPUs, summing to 9.0 min.", "Gaussian-process model of a hybrid's correction to the bands, 4 runs: 2 to 4 s each on 4 vCPUs (Intel Xeon), summing to 10 s.", "HSE06+SOC single point with band energies, 3 runs (12 atoms, 10 k-points, light settings): from 2.6 min to 3.4 min (both of those: bands at 9 k-points) on 32 vCPUs (AMD EPYC), summing to 8.8 min.", "HSE06+SOC single point with band energies (12 atoms, 10 k-points, bands at 12 k-points, light settings): 2.1 min on 32 vCPUs (Intel Xeon).", "BoltzTraP2, band interpolation and Boltzmann transport, 3 runs (12 atoms, 11 bands): from 9 s (289 irreducible k-points) to 18 s (549 irreducible k-points) on 4 vCPUs (AMD EPYC), summing to 39 s.", "Together these used 8.4 vCPU-hours."]}}